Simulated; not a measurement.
{"material": "amorphous SiO₂/largely crystalline HfO₂ with an oxide layer of 75% Sn and 25% Ca", "family": "dipole layers between amorphous silica and largely crystalline hafnia", "design": {"dopant": "Ca", "codopant": "Sn", "share": 75}, "added_cations_1e14_per_cm2": {"Ca": 1.81, "Sn": 5.44}, "method": "Learned potentials made this structure. NEP89 quenched the two films, and PET-MAD relaxed them, and then, with every mass set to 25 u, melted the middle of the stack at 5000 K, held it at 3200 K for 4.5 ps, cooled it to 1400 K in 9 ps and then to 100 K, and relaxed it. r²SCAN at 500 eV (PAW, Γ point, dipole correction) then relaxed it for up to 12 steps, towards 0.12 eV/Å. Atoms tagged 0 stayed where the potentials put them, and those tagged 2 moved as one body. The undoped stacks' and crystalline oxides' values were calculated beforehand in the DFT code, with the same PAW files. A threshold shift is the vacuum step of a blank, which is the same stack with a layer of HfO₂, less this stack's.", "check_against_measurements": "This method missed its check: for six elements, differences between mean shifts were 0.32 V off, where 0.25 was allowed and predicting no change gives 0.44. That supports a large change's direction, and not its size. The other quantities are unchecked. No measured shift was compared for Ca. No measured shift was compared for Sn.", "limits": "There is no silicon channel, gate metal or fixed charge, and the layer was put at the interface by hand. The potentials have no explicit long-range electrostatics. PET-MAD's energies favour large dipoles more than r²SCAN's do, so it probably exaggerates differences between layers. The slab's free faces can set its gap. The melt's height is fixed by an assumed volume for each oxide, which the added thickness mostly repeats.", "note": "This is one small glass. Its step scatters from glass to glass by 0.6 to 1.2 V, depending on the layer, so only the mean of many is a prediction. A state's shares are as the DFT code divides it among the atoms, and another division would give other shares.", "zero_of_the_shifts": "The blank only adds HfO₂ to HfO₂, which should shift nothing, yet its vacuum step lies 0.26 ± 0.05 V from that of the stack with no layer, for an unknown cause. So the zero of these shifts is unsure by about that much, and those from the blank were mostly more negative than the measured ones. This layer's mean shift is negative from the blank and positive from the stack with no layer, so the calculation doesn't show which way it moves a threshold.", "threshold_shift_of_all_cells_V": {"mean": -0.205, "standard_error": 0.081, "cells": 120, "mean_from_the_stack_with_no_layer": 0.043}, "r2SCAN": {"vacuum_step_hafnia_less_silica_eV": -1.344, "slab_gap_eV": 2.07, "highest_filled_state_shares": {"O": 0.95, "Si": 0.0, "Hf": 0.04, "Sn": 0.01, "Ca": 0.0}, "lowest_empty_state_shares": {"O": 0.52, "Si": 0.03, "Hf": 0.01, "Sn": 0.43, "Ca": 0.0}, "threshold_shift_V": -0.078, "largest_force_left_eV_per_angstrom": 0.636, "dopants": {"Ca": {"effective_coordination_number": 6.83, "oxygen_bond_angstrom": 2.455, "share_of_its_oxygens_on_Si": 0.62, "share_of_its_oxygens_on_Hf": 0.46}, "Sn": {"effective_coordination_number": 4.97, "oxygen_bond_angstrom": 2.041, "share_of_its_oxygens_on_Si": 0.39, "share_of_its_oxygens_on_Hf": 0.54}}, "Si_O_Si_bridges": 41, "oxygens_on_one_Si": 14, "O_O_bonds": 0}, "structure_from_the_learned_potentials": {"cell_angstrom": [10.5, 10.5, 29.0], "elements": "O O Si O O O O O O Si Si O Si Si Si O O O Si O O O Si O O O Si Si O O Si O O O Si O Si O O Si O O O O O Si O Si O Si Si O O Si Si Si O O O O O Si O O O O Si Si O O O O Hf Hf O Hf O O Hf O Hf O O Hf Hf O Hf O Hf O O O O O O Hf O O O O O Hf O Hf O O Hf Hf O O Hf O O O O O O O O O Hf O O O O Hf O O Hf Hf Hf O O Hf O Hf Hf O O O O O Hf O Sn O O O O O Sn Ca Ca O O O O O O O O Sn O Sn Sn Sn", "tags": "1000010001111101010001000001111010010001110111011001110010010001001010101112121211112221212222111111221111212121222121221211221211112222222211221111111111111111111111", "positions_angstrom": [[5.226, 4.396, 10.069], [2.27, 1.735, 8.316], [4.449, 5.534, 6.119], [8.019, 7.15, 5.126], [8.524, 3.012, 6.35], [1.498, 7.71, 10.586], [5.318, 6.712, 5.378], [0.569, 9.319, 8.566], [6.514, 10.289, 7.616], [2.718, 0.732, 9.551], [1.049, 0.542, 12.217], [6.018, 8.615, 9.811], [9.67, 4.101, 10.044], [10.228, 2.557, 12.471], [6.81, 8.898, 8.434], [4.992, 0.903, 18.492], [5.598, 1.404, 5.753], [8.342, 9.043, 9.034], [6.651, 0.181, 6.018], [6.735, 7.722, 7.324], [9.37, 0.597, 7.77], [10.432, 3.0, 10.929], [8.494, 4.187, 7.463], [1.124, 5.967, 8.242], [9.398, 8.479, 6.817], [2.342, 7.92, 7.095], [1.857, 1.486, 6.728], [1.302, 6.23, 9.846], [3.956, 1.29, 10.4], [1.597, 3.877, 14.778], [5.244, 3.961, 11.631], [7.057, 4.287, 8.164], [8.429, 8.855, 14.417], [2.818, 5.676, 6.024], [5.484, 4.293, 8.508], [4.381, 4.08, 15.03], [4.62, 2.615, 6.251], [8.17, 0.663, 5.581], [8.886, 5.684, 7.047], [5.601, 8.697, 11.394], [1.542, 0.52, 10.665], [6.536, 8.037, 12.577], [1.88, 10.378, 6.496], [4.178, 7.929, 11.379], [6.17, 4.961, 12.508], [2.787, 7.118, 11.498], [4.791, 5.529, 7.714], [5.318, 4.019, 16.342], [5.496, 10.247, 11.824], [1.972, 9.331, 7.73], [1.638, 6.504, 6.775], [5.823, 2.426, 11.746], [10.47, 5.482, 10.331], [7.937, 7.675, 13.443], [9.27, 1.555, 6.446], [6.573, 7.714, 5.704], [2.702, 5.733, 10.557], [0.367, 1.914, 6.169], [4.869, 4.063, 5.519], [2.545, 6.946, 13.088], [4.868, 2.918, 7.853], [9.285, 6.987, 6.165], [3.149, 9.836, 8.722], [3.763, 4.03, 12.267], [9.59, 3.572, 8.491], [6.321, 9.27, 5.232], [4.776, 1.186, 11.818], [9.541, 9.507, 8.073], [1.341, 2.134, 12.878], [3.066, 2.214, 5.931], [8.922, 7.01, 12.314], [0.346, 6.641, 5.773], [4.874, 4.502, 19.708], [8.333, 4.316, 19.664], [10.01, 0.37, 20.135], [3.08, 0.646, 22.337], [3.06, 0.438, 20.124], [8.33, 9.737, 21.858], [4.8, 9.754, 19.736], [6.578, 7.332, 23.871], [8.26, 9.742, 16.238], [9.976, 8.348, 19.939], [10.22, 3.077, 19.751], [6.704, 1.852, 17.898], [10.079, 5.893, 22.348], [3.076, 4.519, 23.822], [8.333, 3.229, 23.444], [4.88, 6.227, 18.572], [4.831, 8.48, 23.442], [3.045, 8.428, 20.074], [1.331, 7.009, 22.056], [4.828, 1.764, 22.051], [4.83, 7.012, 22.053], [3.077, 9.77, 23.805], [8.613, 8.339, 17.699], [8.248, 9.52, 19.767], [8.23, 5.789, 18.192], [1.322, 0.661, 18.327], [3.893, 1.33, 13.178], [1.591, 3.269, 17.706], [10.078, 7.332, 23.871], [3.08, 5.892, 22.348], [1.25, 8.239, 18.138], [1.437, 4.193, 19.752], [6.528, 0.309, 16.269], [9.304, 3.607, 13.302], [6.579, 5.896, 22.345], [3.08, 1.746, 18.209], [10.083, 2.079, 23.865], [3.176, 3.142, 19.828], [8.33, 8.483, 23.443], [6.547, 3.17, 19.471], [8.335, 4.488, 21.865], [1.334, 1.763, 22.046], [1.325, 9.735, 21.858], [6.59, 0.251, 20.353], [6.582, 9.775, 23.814], [3.099, 5.665, 20.238], [4.835, 9.736, 21.859], [10.084, 4.521, 23.822], [1.286, 9.582, 19.706], [3.08, 2.076, 23.871], [6.651, 5.527, 20.292], [1.419, 5.746, 18.451], [4.825, 4.485, 21.865], [4.829, 3.228, 23.446], [8.591, 3.027, 17.877], [6.58, 4.522, 23.816], [3.033, 7.125, 18.518], [6.594, 7.06, 17.862], [10.121, 6.916, 18.428], [4.526, 3.564, 17.709], [8.328, 7.012, 22.054], [10.082, 0.644, 22.338], [6.58, 2.082, 23.867], [1.33, 8.479, 23.442], [6.58, 0.646, 22.339], [3.082, 7.329, 23.874], [10.079, 9.773, 23.813], [8.331, 1.763, 22.051], [4.183, 8.868, 17.902], [3.517, 0.935, 16.375], [1.332, 3.228, 23.444], [1.33, 4.484, 21.863], [8.151, 5.15, 12.491], [8.128, 0.442, 18.326], [9.671, 0.603, 16.42], [10.014, 5.633, 20.137], [6.512, 8.414, 19.402], [6.558, 2.982, 16.219], [1.973, 8.399, 14.451], [8.369, 4.653, 16.049], [4.964, 6.577, 14.681], [3.007, 6.364, 16.426], [9.932, 0.931, 12.374], [7.634, 6.246, 14.279], [6.256, 8.214, 16.285], [1.608, 9.817, 13.023], [8.212, 4.369, 10.673], [6.082, 5.462, 16.437], [10.297, 5.792, 16.505], [1.6, 4.943, 16.431], [3.971, 8.756, 14.756], [10.006, 1.571, 18.257], [3.087, 3.039, 13.826], [4.744, 9.842, 16.224]]}, "structure_after_r2SCAN": {"cell_angstrom": [10.5, 10.5, 29.0], "elements": "O O Si O O O O O O Si Si O Si Si Si O O O Si O O O Si O O O Si Si O O Si O O O Si O Si O O Si O O O O O Si O Si O Si Si O O Si Si Si O O O O O Si O O O O Si Si O O O O Hf Hf O Hf O O Hf O Hf O O Hf Hf O Hf O Hf O O O O O O Hf O O O O O Hf O Hf O O Hf Hf O O Hf O O O O O O O O O Hf O O O O Hf O O Hf Hf Hf O O Hf O Hf Hf O O O O O Hf O Sn O O O O O Sn Ca Ca O O O O O O O O Sn O Sn Sn Sn", "tags": "1000010001111101010001000001111010010001110111011001110010010001001010101112121211112221212222111111221111212121222121221211221211112222222211221111111111111111111111", "positions_angstrom": [[5.225, 4.383, 10.072], [2.27, 1.735, 8.316], [4.449, 5.534, 6.119], [8.019, 7.15, 5.126], [8.524, 3.012, 6.35], [1.449, 7.617, 10.55], [5.318, 6.712, 5.378], [0.569, 9.319, 8.566], [6.514, 10.289, 7.616], [2.715, 0.71, 9.547], [0.907, 0.307, 12.207], [5.932, 8.498, 9.706], [9.733, 3.969, 10.044], [10.137, 2.36, 12.443], [6.81, 8.898, 8.434], [4.754, 0.93, 17.592], [5.598, 1.404, 5.753], [8.332, 9.057, 9.05], [6.651, 0.181, 6.018], [6.735, 7.722, 7.324], [9.37, 0.597, 7.77], [10.428, 2.817, 10.92], [8.494, 4.187, 7.463], [1.124, 5.967, 8.242], [9.398, 8.479, 6.817], [2.342, 7.92, 7.095], [1.857, 1.486, 6.728], [1.33, 6.127, 9.816], [4.001, 1.274, 10.302], [1.414, 3.943, 14.202], [5.148, 3.86, 11.598], [7.057, 4.287, 8.164], [8.534, 8.864, 13.934], [2.818, 5.676, 6.024], [5.484, 4.293, 8.508], [4.015, 4.329, 14.729], [4.62, 2.615, 6.251], [8.17, 0.663, 5.581], [8.886, 5.684, 7.047], [5.583, 8.719, 11.257], [1.635, 0.321, 10.754], [6.506, 7.952, 12.375], [1.88, 10.378, 6.496], [4.106, 8.061, 11.375], [6.062, 4.908, 12.485], [2.821, 7.098, 11.316], [4.791, 5.529, 7.714], [5.164, 4.181, 15.822], [5.669, 10.26, 11.65], [1.972, 9.331, 7.73], [1.638, 6.504, 6.775], [5.868, 2.388, 11.707], [10.624, 5.268, 10.402], [8.019, 7.64, 13.054], [9.27, 1.555, 6.446], [6.573, 7.714, 5.704], [2.84, 5.743, 10.384], [0.367, 1.914, 6.169], [4.869, 4.063, 5.519], [2.568, 6.765, 12.891], [4.868, 2.918, 7.853], [9.285, 6.987, 6.165], [3.149, 9.836, 8.722], [3.66, 3.723, 12.164], [9.59, 3.572, 8.491], [6.321, 9.27, 5.232], [4.831, 1.142, 11.697], [9.541, 9.507, 8.073], [1.206, 1.814, 12.948], [3.066, 2.214, 5.931], [8.868, 6.881, 11.902], [0.346, 6.641, 5.773], [4.684, 4.709, 19.057], [8.163, 4.415, 19.02], [9.787, 0.508, 19.396], [2.878, 0.787, 21.636], [2.917, 0.61, 19.421], [8.128, 9.879, 21.158], [4.607, 9.881, 19.046], [6.376, 7.474, 23.171], [8.059, 9.86, 15.641], [9.799, 8.488, 19.289], [10.049, 3.219, 19.042], [6.518, 2.001, 17.291], [9.877, 6.035, 21.648], [2.874, 4.661, 23.121], [8.131, 3.37, 22.744], [4.619, 6.4, 17.805], [4.629, 8.622, 22.742], [2.844, 8.584, 19.394], [1.129, 7.151, 21.355], [4.626, 1.906, 21.351], [4.628, 7.153, 21.353], [2.876, 9.911, 23.104], [8.421, 8.436, 17.121], [8.038, 9.626, 19.091], [8.111, 5.867, 17.55], [1.177, 0.845, 17.665], [3.898, 1.104, 13.008], [1.465, 3.46, 17.065], [9.876, 7.473, 23.17], [2.878, 6.034, 21.648], [1.026, 8.434, 17.453], [1.228, 4.385, 19.078], [6.395, 0.52, 15.492], [9.166, 3.446, 13.206], [6.377, 6.037, 21.645], [2.884, 1.98, 17.654], [9.882, 2.221, 23.164], [2.957, 3.295, 19.211], [8.128, 8.625, 22.743], [6.397, 3.301, 18.874], [8.133, 4.629, 21.165], [1.132, 1.905, 21.346], [1.123, 9.877, 21.157], [6.352, 0.441, 19.6], [6.38, 9.917, 23.114], [2.896, 5.833, 19.534], [4.633, 9.878, 21.158], [9.882, 4.663, 23.122], [1.079, 9.743, 19.027], [2.878, 2.217, 23.171], [6.446, 5.722, 19.538], [1.285, 5.907, 17.696], [4.623, 4.627, 21.165], [4.627, 3.37, 22.746], [8.384, 3.086, 17.25], [6.378, 4.664, 23.116], [2.824, 7.342, 17.871], [6.475, 7.165, 17.247], [9.934, 7.066, 17.772], [4.464, 3.663, 17.214], [8.126, 7.154, 21.354], [9.88, 0.786, 21.638], [6.378, 2.224, 23.167], [1.128, 8.621, 22.742], [6.378, 0.788, 21.639], [2.88, 7.471, 23.174], [9.877, 9.915, 23.113], [8.129, 1.905, 21.351], [3.879, 9.099, 17.159], [3.313, 1.475, 15.546], [1.13, 3.37, 22.744], [1.128, 4.626, 21.163], [8.066, 5.044, 12.305], [7.877, 0.499, 17.609], [9.545, 0.68, 15.816], [9.892, 5.763, 19.442], [6.268, 8.547, 18.753], [6.354, 3.117, 15.589], [2.172, 8.194, 14.17], [8.278, 4.628, 15.513], [5.192, 6.683, 14.002], [2.488, 6.88, 15.601], [9.799, 0.74, 12.229], [7.694, 6.28, 13.977], [6.195, 8.394, 15.719], [1.172, 9.508, 13.128], [8.236, 4.239, 10.569], [5.971, 5.588, 15.88], [10.107, 5.987, 15.804], [1.359, 5.079, 15.739], [3.967, 8.958, 14.23], [9.82, 1.663, 17.601], [3.0, 2.73, 13.822], [4.599, 10.22, 15.628]]}, "run_times": ["melt and quench of 2 cells with the learned potential PET-MAD, 64 runs (166 atoms): 2,030 to 5,473 s each on 4 vCPUs (AMD EPYC, Intel Xeon).", "r²SCAN relaxation, 126 runs (166 atoms): 122 to 878 s each on 16 vCPUs (AMD EPYC, Intel Xeon).", "HSE06 single point, 4 runs (166 atoms): 543 to 712 s each on 16 vCPUs (AMD EPYC, Intel Xeon)."]}